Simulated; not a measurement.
{"formula": "Mn2TiTe6", "space_group": "C2/m", "property": "relaxed structure and formation energy", "method": {"name": "r²SCAN+rVV10", "program": "dft", "known_error": "On layered crystals in our tests, it missed measured formation enthalpies by 0.08 eV per atom and volumes by 1.9% on average. Its competing phases and elements may have used any of our builds. Put on one zero, their energies agreed within 0.13 meV per atom in nine of ten, but about one magnetic run in fifty ended in another state."}, "notes": ["A learned potential took the relaxation's first steps, and DFT finished it. No distortion of lower symmetry was looked for, except any that an order of spins or orbitals brings, so the crystal may be unstable against one.", "The values with spin–orbit coupling rest on a further run, with no atom moved and the spins started along c. All the others leave it out.", "The hull is built from a list of measured and predicted phases of these elements, in the same method. Most of those were relaxed by a learned potential and then loosely by DFT, which in a few left the potential's cell as it was.", "In our tests the cohesive energies of 22 transition metals missed by 0.4 eV per atom on average, and a compound carries its elements' errors in proportion.", "The states at the Fermi level are averaged over about 0.1 eV.", "A label such as Te1 counts that element's sites, in the structure's order.", "The formation energy is relative to antiferromagnetic δ-Mn (lower in r²SCAN+rVV10 than its usual form), ω-Ti (lower in r²SCAN+rVV10 than its usual form) and trigonal Te.", "Our list of phases has no other structure of this formula, so none was compared.", "r²SCAN+rVV10 can give a metal moments that are too large, or that the real one lacks, and can choose the wrong order."], "values": {"formation_energy_eV_per_atom": -0.521, "energy_above_hull_meV_per_atom": 29, "cohesive_energy_eV_per_atom": 3.51, "band_gap_eV": 0.0, "states_at_fermi_level_per_eV_per_atom": 0.43, "unenhanced_sommerfeld_coefficient_mJ_per_K2_per_mol_of_atoms": 1.01, "density_g_per_cm3": 6.2, "volume_Å3_per_atom": 27.46, "magnetic_order": "ferromagnetic", "kind_of_order_is_decided_in_this_method": true, "net_moment_μB_per_formula_unit": 6.34, "formation_energy_with_spin_orbit_eV_per_atom": -0.523, "band_gap_with_spin_orbit_eV": 0.0, "states_at_fermi_level_with_spin_orbit_per_eV_per_atom": 0.43, "dimensions_of_bonding": 2, "is_polar": false, "nearest_neighbours_Å": {"Mn–Te": 2.71, "Ti–Te": 2.75}, "neighbours": {"Mn": "6 Te (4 at 2.71 and 2 at 2.72 Å) [MnTe₆ octahedron, angles 88 to 94°]", "Ti": "6 Te (2 at 2.75 and 4 at 2.77 Å) [TiTe₆ octahedron]", "Te1": "2 Mn at 2.72 Å and 1 Ti at 2.75 Å", "Te2": "3 Mn at 2.71 Å", "Te3": "1 Mn at 2.71 Å and 2 Ti at 2.77 Å"}, "shortest_distances_of_other_pairs_Å": {"Mn–Ti": 3.76, "Mn–Mn": 3.82, "Ti–Ti": 3.82}, "lowest_mixture_of_other_formulas": [{"formula": "MnTe2", "space_group": "P-3m1", "share_of_atoms": 0.667, "formation_energy_eV_per_atom": -0.41, "structure_is_by_analogy": true}, {"formula": "TiTe2", "space_group": "P-3m1", "share_of_atoms": 0.333, "formation_energy_eV_per_atom": -0.831}], "energy_above_that_mixture_meV_per_atom": 29}, "structure": {"cell": {"a": 17.125, "b": 3.82, "c": 7.873, "beta": 106.31}, "sites": [["Mn", "4i", 0.3361, 0, 0.6719], ["Ti", "2a", 0, 0, 0], ["Te", "4i", 0.167, 0, 0.085], ["Te", "4i", 0.1715, 0, 0.5767], ["Te", "4i", 0.5008, 0, 0.7461]], "relaxed_in": "r²SCAN+rVV10", "before_relaxation": {"source": "a guess, made by putting other elements into another crystal's structure, and relaxing or resizing it with learned potentials", "space_group": "C2/m", "cell": {"a": 17.784, "b": 3.851, "c": 8.811, "beta": 111.62}, "sites": [["Mn", "4i", 0.3357, 0, 0.6757], ["Ti", "2a", 0, 0, 0], ["Te", "4i", 0.1678, 0, 0.1087], ["Te", "4i", 0.1714, 0, 0.5462], ["Te", "4i", 0.4995, 0, 0.7721]]}}, "notes_on_the_results": {"notes": ["Through its 6 Te, Mn shares edges with 4 Mn and 2 Ti. Through its 6 Te, Ti shares edges with 4 Mn and 2 Ti.", "The strongest bonds, judged by their lengths, form layers, and the shortest contact between those is Te–Te at 3.87 Å.", "The MnTe₂ in the mixture lies 5 meV per atom below a measured form, which is in space group Pa-3 (COD 1011352)."]}, "run_times": {"relaxation_and_ground_state": ["The learned potential PET-OMat, first guess at the structure, which DFT may not use (9 atoms): 13 s on 4 vCPUs (Intel Xeon).", "r²SCAN+rVV10 single point (9 atoms, 40 k-points, spin-polarised): 17 s on 4 vCPUs (AMD EPYC).", "r²SCAN+rVV10 single point, 23 runs (spin-polarised, light settings): from 8 s (9 atoms, 135 k-points) to 31 s (36 atoms, 40 k-points) on 16 vCPUs (AMD EPYC), summing to 6.3 min.", "r²SCAN+rVV10 relaxation, 8 runs (spin-polarised): from 20 s (9 atoms, 160 k-points, 2 steps) to 4.6 min (36 atoms, 160 k-points, 5 steps) on 16 vCPUs (AMD EPYC), summing to 12 min.", "r²SCAN+rVV10 single point with band energies (9 atoms, 640 k-points, bands at 282 k-points, spin-polarised): 51 s on 16 vCPUs (AMD EPYC).", "r²SCAN+rVV10 single point with density of states (9 atoms, 80 k-points, 640-point k-mesh for the density of states, spin-polarised): 23 s on 16 vCPUs (AMD EPYC).", "r²SCAN+rVV10+SOC single point with density of states (9 atoms, 80 k-points, 640-point k-mesh for the density of states): 3.8 min on 16 vCPUs (AMD EPYC).", "Together these used 6.2 vCPU-hours."]}}